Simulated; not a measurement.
{"material": "TiB on β-Ga₂O₃(100)", "family": "contacts to zinc oxide and gallium oxide", "design": {"semiconductor": "beta-Ga2O3", "face": "(100)", "contact": "TiB"}, "name": "TiB on β-Ga₂O₃(100)", "semiconductor": "beta-Ga2O3", "semiconductor_face": "(100)", "contact": "TiB", "contact_structure": "relaxed from COD 9008946", "contact_space_group": "Pnma", "spin": "none, so any magnetic order is left out", "terminating_element": null, "segregated_element": null, "method": "Periodic cells of alternating semiconductor and contact, each with two interfaces and its own orientation of the contact, which takes the strain. The learned potential PET-MAD chose each cell's endings and arrangement. The DFT code then relaxed all but the semiconductor's middle in r²SCAN (PAW, 480 eV). A barrier joins r²SCAN's Fermi level to the bulk's HSE06 band edges through the electrostatic potential in that middle. It and the interface energy are means of the cell's two interfaces. The interface energy is against the bulk semiconductor and the strained contact, whose strain energy is the learned potential's, at the chemical potentials given, which are in the middle of any range that is left free, and against the pure element for any added atoms. That with no reservoir has each cell at the potentials that favour it least, of those that the two crystals allow. A relaxation has settled once its forces are under 0.12 eV/Å and the next step promises under 0.03 eV, or once they are under 0.35 eV/Å and two steps have gained under 0.03 eV.", "check_against_measurements": {"summary": "This method failed its comparison with measurements on such contacts. Against published electron barriers of 28 contacts on ZnO and β-Ga₂O₃, it was 0.57 eV off (root mean square), and 0.28 eV too low on average. The difference between two contacts was 0.75 eV off, which is worse than the 0.25 eV of predicting none, as it makes barriers vary with the metal far more than measured ones do. Compounds and interface energies are unchecked. That comparison came before the search was made to favour stoichiometric faces, and a rerun of most of its cases was still worse than predicting none. The calculated gaps of ZnO and β-Ga₂O₃ are only 2.50 and 4.19 eV, against a measured 3.35 (as quoted in Allen's thesis, University of Canterbury, 2008) and 4.88 (as quoted by Mock et al., Physical Review B 96, 245205, 2017), so hole barriers are probably too low. So these values are this method's, and aren't known to be a real contact's.", "properties": {}}, "notes": ["every interface is clean and at 0 K; the search lets the outer 3 to 4 Å of each crystal mix, which for a reactive metal can take up most or all of the contact, as that may be only 11 Å thick", "the search is short and can miss the lowest arrangement, and the barriers have no image lowering or band bending", "the k-mesh is shifted to leave out the zone's centre, so states at a band's very edge aren't sampled; a negative barrier means that the Fermi level lies in the band, and its size is rough", "in choosing the cells, any more or less O than a stoichiometric face has was priced at whichever end of the semiconductor's range of chemical potentials favours it least"], "caution": "Some of these results are doubtful; see the notes after them.", "electron_barrier_eV": 0.45, "hole_barrier_eV": 3.74, "hse06_band_gap_eV": 4.19, "interface_energy_J_per_m2": -0.93, "interface_energy_with_no_reservoir_J_per_m2": 1.24, "values_are": "means over the cells", "cells_without_a_result": 0, "barrier_standard_error_eV": 0.49, "barrier_standard_error_is": "from the difference between a cell's two interfaces", "chemical_potentials_against_the_elements_eV": {"Ga": -2.61, "O": -1.74, "Ti": -0.9, "B": -0.9}, "cells": [{"contact_face": "(100)", "contact_strains_percent": [0.0, -4.7], "area_angstrom2": 52.9, "formula": "B40Ga51O80Ti49", "electron_barrier_eV": 0.41, "hole_barrier_eV": 3.78, "interface_energy_J_per_m2": -0.66, "k_mesh": [6, 4, 1], "largest_force_eV_per_angstrom": 0.11, "relaxation_settled": true, "thickest_mixed_layer_angstrom": 1.8, "contact_atoms": 89, "contact_atoms_over_3.6_angstrom_from_the_semiconductors": 50, "structure_from_the_learned_potential": {"lattice_angstrom": [[0.0, 5.808, 0.0], [-9.115, 0.0, 0.0], [1.301, -2.7, 44.297]], "species": ["Ti", "Ti", "Ti", "Ti", "B", "B", "B", "B", "B", "B", "B", "B", "Ti", "Ti", "Ti", "Ti", "Ti", "Ti", "Ti", "Ti", "O", "O", "O", "O", "O", "O", "O", "O", "Ga", "Ga", "Ga", "Ga", "Ga", "Ga", "O", "O", "O", "O", "O", "O", "Ga", "Ga", "Ga", "Ga", "Ga", "Ga", "O", "O", "O", "O", "O", "O", "O", "O", "O", "O", "O", "O", "Ga", "Ga", "Ga", "Ga", "Ga", "Ga", "O", "O", "O", "O", "O", "O", "Ga", "Ga", "Ga", "Ga", "Ga", "Ga", "O", "O", "O", "O", "O", "O", "O", "O", "O", "O", "O", "O", "Ga", "Ga", "Ga", "Ga", "Ga", "Ga", "O", "O", "O", "O", "O", "O", "Ga", "Ga", "Ga", "Ga", "Ga", "Ga", "O", "O", "O", "O", "O", "O", "O", "O", "O", "O", "O", "O", "Ga", "Ga", "Ga", "Ga", "Ga", "Ga", "O", "O", "O", "O", "O", "O", "Ga", "Ga", "Ga", "Ga", "Ga", "O", "O", "O", "O", "O", "O", "Ga", "Ti", "Ga", "Ga", "O", "O", "Ga", "O", "O", "O", "O", "Ti", "Ti", "Ti", "Ti", "Ti", "Ti", "Ti", "Ti", "B", "B", "B", "B", "B", "B", "B", "B", "Ti", "Ti", "Ti", "Ti", "Ti", "Ti", "Ti", "Ti", "B", "B", "B", "B", "B", "B", "B", "B", "Ti", "Ti", "Ti", "Ti", "Ti", "Ti", "Ti", "Ti", "B", "B", "B", "B", "B", "B", "B", "B", "Ti", "Ti", "Ti", "Ti", "Ti", "Ti", "Ti", "Ti", "B", "B", "B", "B", "B", "B", "B", "B", "Ti", "Ti", "Ti", "Ti"], "cartesian_positions_angstrom": [[-4.589, 0.687, -16.257], [-4.593, 3.579, -16.248], [-0.096, 0.673, -16.178], [-0.092, 3.583, -16.159], [-7.044, 3.576, -15.363], [-7.049, 0.67, -15.35], [-2.443, 0.682, -15.146], [-2.441, 3.597, -15.137], [-3.393, 5.043, -14.915], [-7.901, 2.121, -14.875], [-7.891, 5.032, -14.868], [-3.354, 2.147, -14.804], [-5.7, 2.116, -14.259], [-5.681, 5.032, -14.244], [-1.098, 2.111, -13.926], [-1.196, 5.053, -13.793], [-7.78, 3.596, -13.115], [-3.698, 3.683, -13.004], [-3.664, 0.692, -13.004], [-7.708, 0.667, -13.021], [-5.645, 0.664, -12.862], [-5.757, 3.523, -12.868], [-0.462, 0.738, -12.653], [-0.493, 3.484, -12.582], [-2.568, 5.086, -12.334], [-7.462, 4.858, -11.351], [-7.444, 1.981, -11.272], [-4.453, 4.006, -10.846], [-6.253, 3.456, -10.762], [-0.967, 3.149, -10.752], [-3.25, 2.238, -10.694], [-4.37, 0.02, -10.154], [-7.506, 0.479, -10.074], [-1.366, 5.367, -9.915], [-5.972, 0.071, -9.135], [-8.998, 0.268, -9.02], [-2.92, -0.008, -8.968], [-6.193, 2.914, -8.95], [-0.086, 2.941, -8.95], [-3.119, 2.78, -8.835], [-4.661, 2.926, -7.848], [-7.705, 2.972, -7.86], [-1.572, 2.893, -7.813], [-6.067, -0.027, -7.085], [-9.092, -0.011, -7.053], [-3.034, 5.728, -7.047], [-7.592, 4.587, -7.035], [-4.585, 4.544, -7.022], [-1.484, 4.541, -7.027], [-7.584, 1.385, -6.909], [-4.599, 1.338, -6.898], [-1.51, 1.324, -6.86], [-3.048, 0.144, -5.082], [0.011, 0.154, -5.07], [-6.087, 0.152, -5.077], [-3.038, 2.77, -4.931], [0.0, 2.77, -4.931], [-6.076, 2.77, -4.931], [-1.519, 1.561, -4.864], [-7.596, 1.561, -4.864], [-4.557, 1.561, -4.864], [-3.038, 4.38, -4.054], [0.0, 4.38, -4.054], [-6.076, 4.38, -4.054], [-1.519, 4.423, -3.02], [-7.596, 4.423, -3.02], [-4.557, 4.423, -3.02], [-1.519, 1.426, -2.931], [-7.596, 1.426, -2.931], [-4.557, 1.426, -2.931], [0.0, 1.469, -1.897], [-6.076, 1.469, -1.897], [-3.038, 1.469, -1.897], [-1.519, 4.288, -1.087], [-7.596, 4.288, -1.087], [-4.557, 4.288, -1.087], [0.0, 3.079, -1.02], [-6.076, 3.079, -1.02], [-3.038, 3.079, -1.02], [0.0, 5.69, -0.913], [-6.076, 5.69, -0.913], [-3.038, 5.69, -0.913], [-1.519, 4.504, 0.913], [-7.596, 4.504, 0.913], [-4.557, 4.504, 0.913], [-1.519, 1.308, 1.02], [-7.596, 1.308, 1.02], [-4.557, 1.308, 1.02], [0.0, 0.099, 1.087], [-6.076, 0.099, 1.087], [-3.038, 0.099, 1.087], [-1.519, 2.918, 1.897], [-7.596, 2.918, 1.897], [-4.557, 2.918, 1.897], [0.0, 2.961, 2.931], [-6.076, 2.961, 2.931], [-3.038, 2.961, 2.931], [0.0, 5.772, 3.02], [-6.076, 5.772, 3.02], [-3.038, 5.772, 3.02], [-7.596, 0.006, 4.054], [-4.557, 0.006, 4.054], [-1.519, 0.006, 4.054], [0.0, 2.826, 4.864], [-6.076, 2.826, 4.864], [-3.038, 2.826, 4.864], [-7.596, 1.616, 4.931], [-4.557, 1.616, 4.931], [-1.519, 1.616, 4.931], [-7.61, 4.238, 5.081], [-4.558, 4.236, 5.071], [-1.503, 4.232, 5.07], [-3.018, 3.045, 6.905], [-6.081, 3.068, 6.898], [-0.013, 3.029, 6.948], [-3.016, 5.667, 6.975], [-6.091, 5.642, 7.06], [-0.01, 5.67, 7.063], [-4.537, 4.466, 7.016], [-1.515, 4.446, 7.032], [-7.626, 4.448, 7.038], [-6.095, 1.486, 7.82], [-2.955, 1.455, 7.864], [-0.043, 1.462, 7.972], [-4.537, 1.508, 8.838], [-7.575, 1.486, 8.962], [-4.517, 4.393, 8.978], [-1.552, 4.326, 9.02], [-7.63, 4.312, 9.022], [-1.542, 1.415, 9.068], [-6.068, 4.559, 9.906], [-0.049, 4.294, 10.034], [-3.039, 4.37, 10.047], [-4.498, 1.443, 10.68], [-7.537, 1.767, 10.84], [-5.914, 2.916, 10.886], [-0.119, 2.698, 10.954], [-6.054, 0.285, 10.995], [-3.093, 0.137, 11.071], [-3.122, 2.781, 11.174], [-9.001, 5.758, 11.171], [-1.484, 1.312, 11.22], [-7.745, 5.687, 12.717], [-6.03, 3.767, 12.734], [-3.47, 3.667, 12.954], [-1.415, 1.038, 13.193], [-1.649, 3.824, 13.32], [-7.964, 2.418, 13.342], [-6.488, 0.815, 14.02], [-8.553, 5.171, 14.347], [-3.473, 2.37, 14.542], [-3.446, 5.242, 14.569], [-1.326, 2.324, 14.621], [-1.37, 5.262, 14.68], [-5.41, 5.254, 14.904], [-5.476, 2.286, 14.944], [-7.884, 0.856, 15.642], [-7.941, 3.806, 15.699], [-3.372, 0.896, 15.972], [-3.383, 3.791, 16.027], [-1.16, 0.893, 16.557], [-1.16, 3.798, 16.567], [-5.722, 3.784, 16.632], [-5.696, 0.877, 16.703], [-6.643, 5.236, 16.963], [-6.649, 2.329, 16.964], [-2.011, 2.343, 17.044], [-2.014, 5.251, 17.053], [-8.982, 2.337, 17.9], [-8.978, 5.243, 17.914], [-4.463, 2.337, 18.004], [-4.463, 5.238, 18.006], [-6.743, 3.785, 18.814], [-2.156, 3.79, 18.84], [-6.743, 0.883, 18.821], [-2.153, 0.888, 18.836], [-4.332, 3.789, 19.786], [-8.907, 3.788, 19.726], [-4.331, 0.884, 19.784], [-8.908, 0.886, 19.726], [-7.995, 2.337, 20.101], [-3.418, 2.336, 20.133], [-7.994, 5.239, 20.104], [-3.417, 5.241, 20.134], [-5.615, 2.335, 21.031], [-1.046, 2.336, 21.03], [-5.615, 5.238, 21.031], [-1.046, 5.24, 21.03], [-7.889, 3.787, 21.918], [-3.323, 3.788, 21.936], [-7.889, 0.883, 21.917], [-3.323, 0.884, 21.936], [-5.717, 3.787, 22.839], [-1.145, 3.788, 22.841], [-5.716, 0.883, 22.839], [-1.145, 0.884, 22.841], [-6.624, 2.336, 23.207], [-2.053, 2.336, 23.212], [-6.625, 5.24, 23.207], [-2.052, 5.24, 23.212], [-4.441, 2.336, 24.11], [-8.998, 2.336, 24.133], [-4.441, 5.239, 24.11], [-8.997, 5.239, 24.131], [-6.727, 3.787, 25.016], [-2.145, 3.788, 25.026], [-6.728, 0.882, 25.015], [-2.145, 0.883, 25.026], [-4.34, 3.787, 25.908], [-8.902, 3.79, 25.947], [-4.339, 0.884, 25.908], [-8.9, 0.882, 25.95], [-7.986, 2.334, 26.316], [-3.429, 2.335, 26.264], [-7.985, 5.239, 26.316], [-3.429, 5.24, 26.263], [-5.611, 2.331, 27.18], [-1.027, 2.334, 27.257], [-5.609, 5.235, 27.178], [-1.027, 5.243, 27.275]]}, "structure_relaxed_in_r2scan": {"lattice_angstrom": [[0.0, 5.808, 0.0], [-9.115, 0.0, 0.0], [1.279, -2.681, 44.326]], "species": ["Ti", "Ti", "Ti", "Ti", "B", "B", "B", "B", "B", "B", "B", "B", "Ti", "Ti", "Ti", "Ti", "Ti", "Ti", "Ti", "Ti", "O", "O", "O", "O", "O", "O", "O", "O", "Ga", "Ga", "Ga", "Ga", "Ga", "Ga", "O", "O", "O", "O", "O", "O", "Ga", "Ga", "Ga", "Ga", "Ga", "Ga", "O", "O", "O", "O", "O", "O", "O", "O", "O", "O", "O", "O", "Ga", "Ga", "Ga", "Ga", "Ga", "Ga", "O", "O", "O", "O", "O", "O", "Ga", "Ga", "Ga", "Ga", "Ga", "Ga", "O", "O", "O", "O", "O", "O", "O", "O", "O", "O", "O", "O", "Ga", "Ga", "Ga", "Ga", "Ga", "Ga", "O", "O", "O", "O", "O", "O", "Ga", "Ga", "Ga", "Ga", "Ga", "Ga", "O", "O", "O", "O", "O", "O", "O", "O", "O", "O", "O", "O", "Ga", "Ga", "Ga", "Ga", "Ga", "Ga", "O", "O", "O", "O", "O", "O", "Ga", "Ga", "Ga", "Ga", "Ga", "O", "O", "O", "O", "O", "O", "Ga", "Ti", "Ga", "Ga", "O", "O", "Ga", "O", "O", "O", "O", "Ti", "Ti", "Ti", "Ti", "Ti", "Ti", "Ti", "Ti", "B", "B", "B", "B", "B", "B", "B", "B", "Ti", "Ti", "Ti", "Ti", "Ti", "Ti", "Ti", "Ti", "B", "B", "B", "B", "B", "B", "B", "B", "Ti", "Ti", "Ti", "Ti", "Ti", "Ti", "Ti", "Ti", "B", "B", "B", "B", "B", "B", "B", "B", "Ti", "Ti", "Ti", "Ti", "Ti", "Ti", "Ti", "Ti", "B", "B", "B", "B", "B", "B", "B", "B", "Ti", "Ti", "Ti", "Ti"], "cartesian_positions_angstrom": [[-4.596, 0.675, -16.263], [-4.606, 3.577, -16.253], [-0.078, 0.672, -16.213], [-0.086, 3.578, -16.195], [-7.043, 3.572, -15.38], [-7.04, 0.667, -15.366], [-2.447, 0.674, -15.185], [-2.447, 3.592, -15.185], [-3.391, 5.036, -14.938], [-7.913, 2.113, -14.901], [-7.905, 5.03, -14.895], [-3.356, 2.143, -14.836], [-5.685, 2.11, -14.24], [-5.695, 5.03, -14.234], [-1.078, 2.103, -13.965], [-1.209, 5.042, -13.801], [-7.793, 3.599, -13.158], [-3.731, 3.663, -13.026], [-3.684, 0.672, -13.068], [-7.738, 0.657, -13.063], [-5.668, 0.658, -12.86], [-5.78, 3.52, -12.856], [-0.5, 0.735, -12.668], [-0.514, 3.478, -12.608], [-2.624, 5.074, -12.343], [-7.49, 4.805, -11.284], [-7.468, 1.942, -11.216], [-4.481, 3.949, -10.796], [-6.285, 3.399, -10.776], [-0.928, 3.174, -10.772], [-3.263, 2.264, -10.682], [-4.378, -0.015, -10.132], [-7.508, 0.435, -10.059], [-1.364, 5.429, -9.981], [-5.978, 0.088, -9.074], [-9.001, 0.25, -8.983], [-2.908, -0.063, -8.945], [-6.193, 2.938, -8.915], [-0.084, 2.973, -8.9], [-3.116, 2.76, -8.793], [-4.663, 2.933, -7.842], [-7.7, 2.977, -7.842], [-1.572, 2.904, -7.801], [-6.066, -0.028, -7.086], [-9.099, -0.024, -7.051], [-3.029, 5.724, -7.04], [-7.59, 4.584, -6.978], [-4.583, 4.542, -6.98], [-1.49, 4.53, -6.949], [-7.588, 1.384, -6.873], [-4.597, 1.341, -6.867], [-1.512, 1.324, -6.836], [-3.049, 0.155, -5.045], [0.009, 0.164, -5.032], [-6.084, 0.161, -5.038], [-3.038, 2.77, -4.931], [0.0, 2.77, -4.931], [-6.076, 2.77, -4.931], [-1.519, 1.561, -4.864], [-7.596, 1.561, -4.864], [-4.557, 1.561, -4.864], [-3.038, 4.38, -4.054], [0.0, 4.38, -4.054], [-6.076, 4.38, -4.054], [-1.519, 4.423, -3.02], [-7.596, 4.423, -3.02], [-4.557, 4.423, -3.02], [-1.519, 1.426, -2.931], [-7.596, 1.426, -2.931], [-4.557, 1.426, -2.931], [0.0, 1.469, -1.897], [-6.076, 1.469, -1.897], [-3.038, 1.469, -1.897], [-1.519, 4.288, -1.087], [-7.596, 4.288, -1.087], [-4.557, 4.288, -1.087], [0.0, 3.079, -1.02], [-6.076, 3.079, -1.02], [-3.038, 3.079, -1.02], [0.0, 5.69, -0.913], [-6.076, 5.69, -0.913], [-3.038, 5.69, -0.913], [-1.519, 4.504, 0.913], [-7.596, 4.504, 0.913], [-4.557, 4.504, 0.913], [-1.519, 1.308, 1.02], [-7.596, 1.308, 1.02], [-4.557, 1.308, 1.02], [0.0, 0.099, 1.087], [-6.076, 0.099, 1.087], [-3.038, 0.099, 1.087], [-1.519, 2.918, 1.897], [-7.596, 2.918, 1.897], [-4.557, 2.918, 1.897], [0.0, 2.961, 2.931], [-6.076, 2.961, 2.931], [-3.038, 2.961, 2.931], [0.0, 5.772, 3.02], [-6.076, 5.772, 3.02], [-3.038, 5.772, 3.02], [-7.596, 0.006, 4.054], [-4.557, 0.006, 4.054], [-1.519, 0.006, 4.054], [0.0, 2.826, 4.864], [-6.076, 2.826, 4.864], [-3.038, 2.826, 4.864], [-7.596, 1.616, 4.931], [-4.557, 1.616, 4.931], [-1.519, 1.616, 4.931], [-7.599, 4.226, 5.038], [-4.562, 4.224, 5.03], [-1.501, 4.221, 5.027], [-3.019, 3.045, 6.854], [-6.081, 3.055, 6.865], [0.0, 3.028, 6.891], [-3.016, 5.649, 6.905], [-6.086, 5.641, 6.984], [0.005, 5.662, 6.981], [-4.537, 4.456, 7.015], [-1.505, 4.444, 7.034], [-7.616, 4.44, 7.042], [-6.09, 1.464, 7.818], [-2.952, 1.436, 7.813], [-0.028, 1.445, 7.934], [-4.518, 1.497, 8.778], [-7.576, 1.479, 8.916], [-4.512, 4.383, 8.946], [-1.53, 4.312, 8.985], [-7.628, 4.318, 8.994], [-1.534, 1.404, 8.952], [-6.063, 4.486, 9.924], [-0.038, 4.24, 10.05], [-3.025, 4.347, 10.022], [-4.485, 1.434, 10.638], [-7.52, 1.677, 10.841], [-5.911, 2.847, 10.829], [-0.122, 2.609, 10.894], [-6.012, 0.264, 10.9], [-3.054, 0.142, 10.986], [-3.098, 2.761, 11.114], [-9.011, 5.701, 11.181], [-1.45, 1.243, 11.293], [-7.689, 5.633, 12.782], [-6.001, 3.789, 12.797], [-3.513, 3.574, 12.932], [-1.423, 1.039, 13.198], [-1.704, 3.838, 13.299], [-7.956, 2.419, 13.306], [-6.491, 0.822, 14.034], [-8.609, 5.199, 14.356], [-3.471, 2.353, 14.577], [-3.474, 5.266, 14.585], [-1.362, 2.351, 14.659], [-1.424, 5.292, 14.659], [-5.412, 5.287, 14.942], [-5.488, 2.304, 14.96], [-7.905, 0.888, 15.654], [-7.939, 3.818, 15.682], [-3.395, 0.906, 15.984], [-3.416, 3.806, 16.019], [-1.176, 0.906, 16.567], [-1.176, 3.816, 16.576], [-5.723, 3.8, 16.664], [-5.711, 0.896, 16.724], [-6.655, 5.252, 16.985], [-6.658, 2.348, 16.986], [-2.03, 2.358, 17.074], [-2.027, 5.264, 17.076], [-8.991, 2.358, 17.905], [-9.001, 5.253, 17.924], [-4.479, 2.354, 18.023], [-4.479, 5.25, 18.026], [-6.753, 3.804, 18.836], [-2.158, 3.806, 18.85], [-6.75, 0.898, 18.844], [-2.159, 0.902, 18.856], [-4.342, 3.803, 19.797], [-8.922, 3.802, 19.739], [-4.342, 0.899, 19.798], [-8.922, 0.901, 19.738], [-8.01, 2.352, 20.118], [-3.432, 2.352, 20.152], [-8.012, 5.255, 20.12], [-3.433, 5.255, 20.154], [-5.633, 2.351, 21.04], [-1.073, 2.349, 21.042], [-5.633, 5.253, 21.042], [-1.073, 5.257, 21.044], [-7.912, 3.8, 21.928], [-3.346, 3.802, 21.954], [-7.91, 0.9, 21.927], [-3.344, 0.898, 21.954], [-5.728, 3.801, 22.844], [-1.16, 3.802, 22.852], [-5.728, 0.897, 22.845], [-1.16, 0.897, 22.853], [-6.637, 2.349, 23.218], [-2.067, 2.35, 23.23], [-6.638, 5.253, 23.219], [-2.07, 5.254, 23.229], [-4.45, 2.349, 24.122], [-9.003, 2.349, 24.141], [-4.447, 5.252, 24.119], [-9.002, 5.253, 24.139], [-6.728, 3.797, 25.023], [-2.16, 3.803, 25.036], [-6.726, 0.9, 25.022], [-2.159, 0.896, 25.036], [-4.349, 3.801, 25.923], [-8.913, 3.803, 25.947], [-4.351, 0.895, 25.923], [-8.913, 0.895, 25.95], [-8.005, 2.347, 26.322], [-3.445, 2.348, 26.284], [-7.997, 5.254, 26.321], [-3.443, 5.253, 26.286], [-5.641, 2.345, 27.19], [-1.052, 2.348, 27.251], [-5.64, 5.252, 27.192], [-1.048, 5.259, 27.277]]}}, {"contact_face": "(001)", "contact_strains_percent": [-0.4, -4.7], "area_angstrom2": 35.3, "formula": "B25Ga33O54Ti27", "electron_barrier_eV": 0.49, "hole_barrier_eV": 3.69, "interface_energy_J_per_m2": -1.2, "rough_electron_barriers_at_the_semiconductors_upper_and_lower_faces_from_the_field_in_its_middle_eV": [1.47, -0.49], "k_mesh": [6, 4, 1], "largest_force_eV_per_angstrom": 0.091, "relaxation_settled": true, "thickest_mixed_layer_angstrom": 1.8, "contact_atoms": 52, "contact_atoms_over_3.6_angstrom_from_the_semiconductors": 26, "structure_from_the_learned_potential": {"lattice_angstrom": [[0.0, 5.808, 0.0], [-6.077, 0.0, 0.0], [0.299, -0.064, 42.169]], "species": ["B", "Ti", "Ti", "B", "B", "B", "Ti", "Ti", "B", "O", "Ga", "Ga", "Ti", "O", "O", "Ti", "O", "O", "O", "O", "O", "O", "Ga", "Ga", "Ga", "Ga", "O", "O", "O", "O", "Ga", "Ga", "Ga", "Ga", "O", "O", "O", "O", "O", "O", "O", "O", "Ga", "Ga", "Ga", "Ga", "O", "O", "O", "O", "Ga", "Ga", "Ga", "Ga", "O", "O", "O", "O", "O", "O", "O", "O", "Ga", "Ga", "Ga", "Ga", "O", "O", "O", "O", "Ga", "Ga", "Ga", "Ga", "O", "O", "O", "O", "O", "O", "O", "O", "Ga", "Ga", "Ga", "Ga", "O", "O", "O", "O", "Ga", "Ga", "Ga", "O", "O", "O", "Ti", "O", "O", "Ti", "Ti", "B", "B", "B", "B", "Ti", "Ti", "Ti", "Ti", "B", "B", "B", "B", "Ti", "Ti", "Ti", "Ti", "B", "B", "B", "B", "Ti", "Ti", "Ti", "Ti", "B", "B", "B", "B", "Ti", "Ti", "Ti", "Ti", "B", "B", "B", "B", "Ti", "Ti"], "cartesian_positions_angstrom": [[-1.367, 3.185, -16.711], [-5.615, 4.601, -16.666], [-5.58, 1.751, -16.57], [-1.269, 0.287, -16.496], [-1.68, 4.646, -15.73], [-1.582, 1.73, -15.633], [-3.262, 3.132, -15.294], [-3.331, 0.207, -15.28], [-0.889, 3.293, -15.114], [-4.635, 1.699, -14.831], [-5.328, 4.297, -14.103], [-1.47, 1.609, -13.345], [-1.769, 4.484, -13.286], [-2.961, 0.203, -13.138], [-0.139, 0.055, -13.081], [-4.615, 1.246, -13.008], [-2.981, 2.89, -13.014], [-5.994, 2.839, -12.758], [-1.575, 4.319, -11.119], [-1.541, 1.67, -11.112], [-4.506, 1.542, -11.025], [-4.541, 4.204, -10.915], [-0.005, 3.02, -10.828], [-3.054, 2.968, -10.829], [-1.523, 0.1, -10.088], [-4.539, -0.026, -9.958], [-0.03, 0.062, -9.041], [-2.995, 0.067, -9.009], [-0.022, 2.89, -8.945], [-3.024, 2.889, -8.931], [-4.561, 2.922, -7.882], [-1.522, 2.928, -7.844], [-0.007, 5.756, -7.045], [-3.03, 5.751, -7.039], [-4.56, 4.556, -7.082], [-1.514, 4.54, -7.006], [-4.561, 1.343, -6.928], [-1.514, 1.341, -6.904], [-3.045, 0.149, -5.084], [0.007, 0.149, -5.083], [-3.038, 2.77, -4.931], [0.0, 2.77, -4.931], [-1.519, 1.561, -4.864], [-4.557, 1.561, -4.864], [-3.038, 4.38, -4.054], [0.0, 4.38, -4.054], [-1.519, 4.423, -3.02], [-4.557, 4.423, -3.02], [-1.519, 1.426, -2.931], [-4.557, 1.426, -2.931], [0.0, 1.469, -1.897], [-3.038, 1.469, -1.897], [-1.519, 4.288, -1.087], [-4.557, 4.288, -1.087], [0.0, 3.079, -1.02], [-3.038, 3.079, -1.02], [0.0, 5.69, -0.913], [-3.038, 5.69, -0.913], [-1.519, 4.504, 0.913], [-4.557, 4.504, 0.913], [-1.519, 1.308, 1.02], [-4.557, 1.308, 1.02], [0.0, 0.099, 1.087], [-3.038, 0.099, 1.087], [-1.519, 2.918, 1.897], [-4.557, 2.918, 1.897], [0.0, 2.961, 2.931], [-3.038, 2.961, 2.931], [0.0, 5.772, 3.02], [-3.038, 5.772, 3.02], [-4.557, 0.006, 4.054], [-1.519, 0.006, 4.054], [0.0, 2.826, 4.864], [-3.038, 2.826, 4.864], [-4.557, 1.616, 4.931], [-1.519, 1.616, 4.931], [-4.587, 4.229, 5.055], [-1.488, 4.229, 5.056], [-3.039, 3.073, 6.816], [-3.042, 5.592, 6.914], [-6.072, 2.995, 6.93], [-6.073, 5.677, 7.004], [-1.485, 4.428, 7.066], [-4.596, 4.422, 7.077], [-3.03, 1.446, 7.599], [-6.064, 1.42, 7.989], [-1.638, 1.482, 8.87], [-4.416, 1.48, 8.878], [-1.488, 4.312, 8.998], [-4.615, 4.307, 9.028], [-3.042, 4.546, 9.982], [-0.03, 3.848, 10.17], [-3.019, 1.192, 10.278], [-2.989, 2.929, 11.052], [-4.754, 1.681, 12.858], [-4.693, 4.544, 12.866], [-3.058, 3.11, 12.952], [-1.418, 1.738, 13.322], [-1.446, 4.482, 13.332], [-6.029, 3.124, 13.6], [-6.07, 0.203, 13.642], [-4.321, 1.654, 14.27], [-4.321, 4.576, 14.287], [-4.017, 3.113, 15.097], [-4.023, 0.214, 15.111], [-2.2, 1.648, 15.17], [-2.201, 4.58, 15.182], [-5.369, 4.572, 16.323], [-5.368, 1.658, 16.324], [-1.064, 3.115, 16.51], [-1.062, 0.212, 16.515], [-1.415, 4.564, 17.383], [-1.415, 1.666, 17.38], [-3.218, 3.114, 17.45], [-3.22, 0.211, 17.458], [-0.148, 3.114, 18.652], [-0.147, 0.21, 18.652], [-4.45, 4.566, 18.754], [-4.45, 1.663, 18.754], [-4.084, 3.114, 19.657], [-4.085, 0.21, 19.659], [-2.303, 4.565, 19.774], [-2.304, 1.662, 19.776], [-5.34, 4.564, 20.95], [-5.34, 1.661, 20.949], [-1.047, 3.113, 21.061], [-1.046, 0.209, 21.061], [-1.41, 4.566, 21.963], [-1.411, 1.661, 21.968], [-3.189, 3.112, 22.078], [-3.192, 0.209, 22.078], [-0.157, 3.114, 23.256], [-0.155, 0.209, 23.256], [-4.45, 4.564, 23.36], [-4.446, 1.661, 23.379], [-4.082, 3.105, 24.252], [-4.095, 0.213, 24.26], [-2.329, 4.594, 24.369], [-2.307, 1.638, 24.385]]}, "structure_relaxed_in_r2scan": {"lattice_angstrom": [[0.0, 5.808, 0.0], [-6.077, 0.0, 0.0], [0.35, -0.085, 42.254]], "species": ["B", "Ti", "Ti", "B", "B", "B", "Ti", "Ti", "B", "O", "Ga", "Ga", "Ti", "O", "O", "Ti", "O", "O", "O", "O", "O", "O", "Ga", "Ga", "Ga", "Ga", "O", "O", "O", "O", "Ga", "Ga", "Ga", "Ga", "O", "O", "O", "O", "O", "O", "O", "O", "Ga", "Ga", "Ga", "Ga", "O", "O", "O", "O", "Ga", "Ga", "Ga", "Ga", "O", "O", "O", "O", "O", "O", "O", "O", "Ga", "Ga", "Ga", "Ga", "O", "O", "O", "O", "Ga", "Ga", "Ga", "Ga", "O", "O", "O", "O", "O", "O", "O", "O", "Ga", "Ga", "Ga", "Ga", "O", "O", "O", "O", "Ga", "Ga", "Ga", "O", "O", "O", "Ti", "O", "O", "Ti", "Ti", "B", "B", "B", "B", "Ti", "Ti", "Ti", "Ti", "B", "B", "B", "B", "Ti", "Ti", "Ti", "Ti", "B", "B", "B", "B", "Ti", "Ti", "Ti", "Ti", "B", "B", "B", "B", "Ti", "Ti", "Ti", "Ti", "B", "B", "B", "B", "Ti", "Ti"], "cartesian_positions_angstrom": [[-1.404, 3.204, -16.738], [-5.661, 4.636, -16.735], [-5.623, 1.768, -16.623], [-1.318, 0.316, -16.558], [-1.73, 4.659, -15.792], [-1.636, 1.767, -15.701], [-3.363, 3.151, -15.446], [-3.394, 0.214, -15.333], [-0.913, 3.331, -15.14], [-4.645, 1.721, -14.843], [-5.328, 4.361, -14.089], [-1.46, 1.653, -13.503], [-1.824, 4.501, -13.334], [-2.936, 0.278, -13.222], [-0.221, 0.097, -13.09], [-4.636, 1.246, -13.021], [-2.934, 2.888, -12.926], [-6.03, 2.832, -12.748], [-1.571, 4.329, -11.07], [-1.526, 1.688, -10.934], [-4.504, 1.513, -11.006], [-4.546, 4.183, -10.89], [-0.024, 2.998, -10.833], [-3.038, 2.944, -10.852], [-1.518, 0.083, -10.039], [-4.536, -0.042, -9.955], [-0.009, 0.044, -8.988], [-3.008, 0.048, -8.962], [-0.007, 2.909, -8.911], [-3.036, 2.904, -8.906], [-4.558, 2.926, -7.868], [-1.523, 2.924, -7.856], [-0.003, 5.743, -7.036], [-3.03, 5.739, -7.028], [-4.558, 4.54, -6.999], [-1.514, 4.527, -6.968], [-4.562, 1.341, -6.89], [-1.516, 1.338, -6.881], [-3.039, 0.158, -5.051], [0.005, 0.157, -5.052], [-3.038, 2.77, -4.931], [0.0, 2.77, -4.931], [-1.519, 1.561, -4.864], [-4.557, 1.561, -4.864], [-3.038, 4.38, -4.054], [0.0, 4.38, -4.054], [-1.519, 4.423, -3.02], [-4.557, 4.423, -3.02], [-1.519, 1.426, -2.931], [-4.557, 1.426, -2.931], [0.0, 1.469, -1.897], [-3.038, 1.469, -1.897], [-1.519, 4.288, -1.087], [-4.557, 4.288, -1.087], [0.0, 3.079, -1.02], [-3.038, 3.079, -1.02], [0.0, 5.69, -0.913], [-3.038, 5.69, -0.913], [-1.519, 4.504, 0.913], [-4.557, 4.504, 0.913], [-1.519, 1.308, 1.02], [-4.557, 1.308, 1.02], [0.0, 0.099, 1.087], [-3.038, 0.099, 1.087], [-1.519, 2.918, 1.897], [-4.557, 2.918, 1.897], [0.0, 2.961, 2.931], [-3.038, 2.961, 2.931], [0.0, 5.772, 3.02], [-3.038, 5.772, 3.02], [-4.557, 0.006, 4.054], [-1.519, 0.006, 4.054], [0.0, 2.826, 4.864], [-3.038, 2.826, 4.864], [-4.557, 1.616, 4.931], [-1.519, 1.616, 4.931], [-4.59, 4.221, 5.026], [-1.492, 4.221, 5.026], [-3.048, 3.07, 6.802], [-3.05, 5.6, 6.878], [-6.082, 2.997, 6.91], [-6.085, 5.675, 6.988], [-1.498, 4.431, 7.062], [-4.599, 4.427, 7.072], [-3.042, 1.442, 7.603], [-6.083, 1.417, 7.988], [-1.654, 1.47, 8.867], [-4.433, 1.47, 8.868], [-1.509, 4.301, 8.972], [-4.614, 4.3, 8.994], [-3.055, 4.534, 9.974], [-0.04, 3.871, 10.179], [-3.054, 1.195, 10.293], [-3.019, 2.94, 11.062], [-4.745, 1.658, 12.921], [-4.697, 4.584, 12.936], [-3.05, 3.118, 12.974], [-1.41, 1.773, 13.408], [-1.436, 4.456, 13.426], [-5.987, 3.13, 13.671], [-6.048, 0.215, 13.702], [-4.294, 1.637, 14.307], [-4.287, 4.606, 14.324], [-3.984, 3.12, 15.146], [-4.013, 0.221, 15.195], [-2.192, 1.636, 15.21], [-2.195, 4.609, 15.223], [-5.338, 4.574, 16.379], [-5.337, 1.671, 16.375], [-1.043, 3.122, 16.545], [-1.043, 0.217, 16.555], [-1.393, 4.571, 17.421], [-1.394, 1.672, 17.416], [-3.195, 3.121, 17.464], [-3.196, 0.217, 17.49], [-0.124, 3.122, 18.679], [-0.112, 0.218, 18.674], [-4.421, 4.571, 18.789], [-4.422, 1.67, 18.79], [-4.054, 3.121, 19.686], [-4.056, 0.218, 19.69], [-2.274, 4.572, 19.809], [-2.276, 1.67, 19.807], [-5.315, 4.57, 20.98], [-5.311, 1.669, 20.978], [-1.019, 3.12, 21.085], [-1.02, 0.218, 21.088], [-1.383, 4.574, 21.983], [-1.386, 1.668, 21.992], [-3.169, 3.119, 22.093], [-3.165, 0.217, 22.105], [-0.136, 3.125, 23.293], [-0.14, 0.212, 23.289], [-4.418, 4.571, 23.388], [-4.423, 1.665, 23.396], [-4.063, 3.11, 24.291], [-4.072, 0.218, 24.287], [-2.3, 4.595, 24.385], [-2.288, 1.647, 24.382]]}}], "notes_on_the_results": {"notes": ["in cells 1 and 2 one or more of the contact's atoms have at least four O neighbours, as in their oxide, which the mixed layer's thickness can miss; the barrier is that of this reacted interface", "in cell 2 the two interfaces together hold much more O than the semiconductor's formula gives, as the search could add and remove atoms; a real contact with less O to draw on could have another barrier", "at electron barriers under 0.31 eV the Fermi level is inside r²SCAN's own conduction band, whose electrons may hold the barrier up", "in all of its cells the two crystals have mixed, so the interface isn't abrupt: the barrier there is that of the mixed layer found, and not of the contact's own crystal and face, and the interface energy includes the heat of that reaction, as far as this thin cell and short search let it go", "the search could add or remove atoms at the chemical potentials given, as if from a reservoir, and the interface energy includes what that gained; had the two crystals been their only source, with pure elements left over, the same cells would give 1.24 J/m², or less if those elements reacted in turn", "the valence edge is the highest level on the k-mesh, without spin–orbit coupling, so the gap and the hole barrier may be a little over this method's converged values"]}, "run_times": ["structure search with the learned potential PET-MAD, 4 runs (134 to 221 atoms): 716 to 1,317 s each on 16 vCPUs (AMD EPYC).", "r²SCAN relaxation, 2 runs (139 to 220 atoms): 185 to 310 s each on 16 vCPUs (AMD EPYC, Intel Xeon).", "r²SCAN single point (220 atoms): 585 s on 60 vCPUs (AMD EPYC).", "r²SCAN single point (139 atoms): 528 s on 16 vCPUs (Intel Xeon)."]}